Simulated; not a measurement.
{"property": "XPS core-level shifts at a defect", "host": "4H-SiC", "formula": "SiC", "space_group": "P6_3mc", "defect": "B on a site of Si next to Ge on a site of Si", "symbol": "B_Si–Ge_Si(-1)", "charge": -1, "series": ["Core-level shifts of Ge in 4H-SiC", "Core-level shifts of B in 4H-SiC", "Core-level shifts of the host's atoms around a guest on a site of Si next to Ge on a site of Si in 4H-SiC"], "method": "Every value is calculated by DFT, and not measured, in the plane-wave PAW program VASP 6.6.1. The cell has 160 sites, on a lattice from r²SCAN in our DFT code, with one mean-value k-point, a cutoff of 410 eV, a finer grid for the density than usual and the PAW files B_GW, C, Ge_d_GW and Si_GW. The start is the lowest state of this charge in an earlier search of many sites, shapes and spins, in r²SCAN and HSE06. Its relaxation is in the meta-GGA r²SCAN, as a closed shell. That state's bonds, charges and core levels are used to choose at most three atoms, within 5.5 Å of the defect. On that structure, r²SCAN, the screened hybrid HSE06 and the GGA PBEsol give each one's binding energy as the difference of two total energies (ΔSCF), without and with a whole core hole. Its electron leaves the cell, the valence electrons relax, and the atoms and the other core electrons are held. The hole has no spin, and there is no spin–orbit coupling. Such an energy holds a constant of the PAW file, so only its shift is given, from a reference in the same supercell. Our own code aligns each cell with the perfect one by its far atoms' core levels, and takes out the potential of a charged defect's images, as Kumagai and Oba's point charges (Phys. Rev. B 89, 195205) in the crystal's calculated static permittivity. Bader charges are from critic2, with the smooth valence density summed in the whole density's basins, so they can differ from all-electron ones. The warm-ups start from neutral atoms' density, which in a charged cell draws a harmless warning from VASP's mixer (BRMIX).", "definitions": "A positive shift is to a higher binding energy. It's that between two peaks of one sample, with one Fermi level, in the limit of few defects. A defect that moves the Fermi level also moves all the peaks together, which isn't counted. A charged defect's own potential is counted, with no screening by free carriers or by a nearby defect of the other sign. The initial-state part is from the Kohn–Sham core level in the ground state, and the screening part is the rest, which is negative where the electrons screen the hole better than at the reference. The final state is the one that an SCF with a closed shell reached, and there are no satellites, widths or intensities. Few atoms lie beside a dilute defect, so a shift doesn't show that its peak could be seen. A small v is a vacancy.", "lab_check": "This method missed its lab check, whose mark was a mean miss of 25%. On 36 shifts of a host's atom with one or two known bonds changed, r²SCAN's mean miss was 0.63 eV, or 56% of the measured shifts' mean size (59% in HSE06 and 52% in PBEsol). Of the 34 that were measured at 0.3 eV or more, it gave 33 the right sign and 1 almost no shift, but it gave the smaller shift of Si–H in silicon the wrong sign. All are lines of O, C, Si, Ge or As, so no metal's line was checked, and none was measured at a lone defect in a bulk crystal. They are of the same bond at a surface, at an interface or in a film, where its strain, screening and charge differ. Our shift was too large in 13 of the 14 where our defect was charged (mostly O–H), and too small in 15 of the 22 where it was neutral. On 6 shifts between two forms of a guest, mostly in heavily doped or implanted samples, r²SCAN's mean miss was 2.55 eV (89%), with every sign right. Most of that miss is from two shifts in SiO₂ between forms of opposite charge, which it made about 2.5 times too large.", "known_error": "In our tests in r²SCAN, a cell about twice as large moved 35 shifts at 16 charged defects by a mean 0.02 eV (1.5% of their mean size) and at most 0.08, and 12 shifts at 6 neutral ones by a mean 0.04 eV (6%) and at most 0.15, at a deep defect in silicon. A cutoff of 600 eV with harder PAW files for the light elements moved 20 shifts by a mean 0.01 eV (0.7%). Like atoms' core levels in the perfect cells differ by up to 0.04 eV, and mostly by under 0.01, so a shift of under 0.1 eV means little. Searching 61 defects again, with three times the random moves, found a lower state at 7 of their 183 stable charges (4%).", "notes": ["In our test on one pair of gas molecules, the frozen core of this PAW file for B made the B 1s shift 7% larger than all-electron ΔSCF's in PySCF."], "lines": [{"line": "Ge 2p", "atom": "Ge1", "which": "the defect's own Ge", "neighbours_in_r²SCAN": "4 C at 1.96 to 1.98 Å", "Bader_charge_in_r²SCAN_e": 1.47, "against": "the line of Ge_Si(0) in the same crystal", "shift_eV": {"r²SCAN": -0.51, "HSE06": -0.51, "PBEsol": -0.49}, "agreement_between_methods": "The three methods agree on the sign. They span 0.02 eV, or 4% of their mean size.", "parts_in_r²SCAN_eV": {"initial_state": -0.5, "screening": -0.01}, "alignment_and_images_included_in_r²SCAN_eV": -0.4, "reference_sites_in_r²SCAN": [{"neighbours": "4 C at 1.96 Å", "Bader_charge_e": 1.49}]}, {"line": "B 1s", "atom": "B2", "which": "the defect's own B", "neighbours_in_r²SCAN": "4 C at 1.74 to 1.79 Å", "Bader_charge_in_r²SCAN_e": 1.74, "against": "the line of B_Si(-1) in the same crystal", "shift_eV": {"r²SCAN": -0.03, "HSE06": -0.03, "PBEsol": -0.03}, "agreement_between_methods": "The three methods agree that it's within 0.1 eV of zero. They span 0.00 eV.", "parts_in_r²SCAN_eV": {"initial_state": -0.05, "screening": 0.02}, "alignment_and_images_included_in_r²SCAN_eV": -0.01, "reference_sites_in_r²SCAN": [{"neighbours": "4 C at 1.77 to 1.78 Å", "Bader_charge_e": 1.73}]}, {"line": "C 1s", "atom": "C3", "which": "the C whose bonds the defect changes most, or one of several such, which is on or near a site of its own, 1.7 Å from the nearest part of the defect", "neighbours_in_r²SCAN": "1 B at 1.74 Å, 2 Si at 1.88 Å and 1 Ge at 1.96 Å", "Bader_charge_in_r²SCAN_e": -2.3, "against": "the line of C on the same kind of site in the perfect crystal", "shift_eV": {"r²SCAN": -0.54, "HSE06": -0.54, "PBEsol": -0.5}, "shift_from_the_mean_line_of_all_its_sites_eV": {"r²SCAN": -0.51, "HSE06": -0.51, "PBEsol": -0.47}, "agreement_between_methods": "The three methods agree on the sign. They span 0.04 eV, or 8% of their mean size.", "parts_in_r²SCAN_eV": {"initial_state": -0.4, "screening": -0.14}, "alignment_and_images_included_in_r²SCAN_eV": -0.43, "reference_sites_in_r²SCAN": [{"share": 0.5, "neighbours": "4 Si at 1.88 to 1.90 Å", "Bader_charge_e": -2.77, "shift_from_the_mean_eV": -0.03}, {"is_this_atom's": true, "share": 0.5, "neighbours": "4 Si at 1.89 Å", "Bader_charge_e": -2.77, "shift_from_the_mean_eV": 0.03}]}], "structure_in_r²SCAN": {"shape": "One Ge lies on a 4-fold site of Si, with 4 C at 1.96 to 1.98 Å. One B lies on a 4-fold site of Si, with 4 C at 1.74 to 1.79 Å. Those two atoms are 3.04 Å apart. The site of Si that holds Ge is of kind 2 of 2, which has 4 C at 1.89 to 1.90 Å in the perfect crystal. The site of Si that holds B is of kind 2 of 2, which has 4 C at 1.89 to 1.90 Å in the perfect crystal.", "largest_force_eV_per_Å": 0.02, "triplet_above_the_closed_shell_at_this_structure_and_k_point_eV": 2.97, "nearest_and_most_shifted_atoms": {"columns": "atom, x, y and z (Å from the defect's middle), Bader charge (e), and initial-state shift (eV; B 1s, C 1s, Ge 2p and Si 2p) from its own site in the perfect crystal, or for one of the defect's own atoms from its reference", "rows": ["Ge1 1.519 0.003 0.002 +1.47 -0.50", "B2 -1.519 -0.003 -0.002 +1.74 -0.05", "C3 -0.131 -0.857 -0.605 -2.30 -0.40", "C4 -2.958 -0.827 -0.585 -2.63 -0.58", "C5 -1.506 1.674 -0.583 -2.62 -0.55", "C6 -1.505 0.005 1.787 -2.61 -0.58", "C7 1.574 1.850 -0.649 -2.48 -0.30", "C8 1.571 0.009 1.970 -2.48 -0.29", "C9 3.152 -0.908 -0.645 -2.48 -0.21", "Si10 -3.024 -2.616 0.003 +2.75 -0.46", "Si11 -4.536 0.007 0.005 +2.75 -0.47", "Si12 -3.027 -0.868 -2.469 +2.76 -0.46", "Si13 -3.016 -0.865 2.485 +2.76 -0.46", "Si14 -1.506 1.762 -2.466 +2.76 -0.47", "Si15 -3.019 2.633 0.004 +2.75 -0.45", "Si16 -0.002 -2.629 0.003 +2.75 -0.50", "Si17 0.000 -0.873 -2.479 +2.76 -0.50", "Si18 0.004 2.644 0.002 +2.75 -0.51", "Si19 -0.001 -0.868 2.500 +2.77 -0.51"]}, "references": {"B_Si(-1)": "One B lies on a 4-fold site of Si, with 4 C at 1.77 to 1.78 Å. The site of Si that holds B is of kind 2 of 2, which has 4 C at 1.89 to 1.90 Å in the perfect crystal.", "Ge_Si(0)": "One Ge lies on a 4-fold site of Si, with 4 C at 1.96 Å. The site of Si that holds Ge is of kind 2 of 2, which has 4 C at 1.89 to 1.90 Å in the perfect crystal."}, "primitive_cell_Å": ["3.0779 0.0000 0.0000", "-1.5390 2.6655 0.0000", "0.0000 0.0000 10.0772"], "supercell_matrix": [[0, 4, 0], [2, -1, -1], [-5, -2, 0]], "nearest_image_Å": 12.3}, "run_times": ["r²SCAN relaxation in VASP, with core levels and a triplet's single point, 3 runs (160 atoms): 343 to 444 s each on 16 vCPUs (AMD EPYC).", "r²SCAN relaxation of the perfect cell in VASP, with core levels (160 atoms): 178 s on 16 vCPUs (AMD EPYC).", "r²SCAN single point in VASP, and its Bader charges in critic2, 4 runs (160 atoms): 301 to 429 s each on 16 vCPUs (AMD EPYC, Intel Xeon).", "r²SCAN single points without a core hole and with each, in VASP, from a semilocal warm-up, 4 runs (160 atoms): 207 to 1,058 s each on 16 vCPUs (AMD EPYC, Intel Xeon).", "HSE06 single point without a core hole, in VASP, from a semilocal warm-up, 4 runs (160 atoms): 427 to 728 s each on 16 vCPUs (AMD EPYC, Intel Xeon).", "HSE06 single point with a core hole, in VASP, from a semilocal warm-up, 7 runs (160 atoms): 405 to 828 s each on 16 vCPUs (AMD EPYC, Intel Xeon).", "PBEsol single points without a core hole and with each, in VASP, from a semilocal warm-up, 4 runs (160 atoms): 99 to 554 s each on 16 vCPUs (AMD EPYC, Intel Xeon).", "PBEsol single point without a core hole, in VASP, from a semilocal warm-up (160 atoms): 79 s on 16 vCPUs (AMD EPYC)."]}